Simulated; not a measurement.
{"formula": "Gd2Si2O7", "space_group": "Pnma", "property": "electronic permittivity and Born charges", "method": {"name": "HSE06 perturbation theory, with the ions held, on the structure from r²SCAN, in its magnetic order", "program": "dft", "known_error": "In our tests of HSE06 on 15 magnetic insulators, beside four in which it gave no value or didn't finish, the electronic permittivity was typically 6% from the measured one, and no crystal's mean error was much over 10%, except in two compounds of Eu, whose values were 20 and 51% too high."}, "notes": ["The indices and the reflectance, at normal incidence, hold well below the gap and above the vibrations, and the polarisability is by Clausius and Mossotti's relation. A single permittivity is a mean over directions, and the single index and the reflectance follow from the mean electronic permittivity. The principal indices are listed lowest first, and the birefringence is their spread.", "Tensors have x along a and y in the plane of a and b, and a Born tensor is that of the atom at its site's listed position, with a row for each direction of the field. An element's sites are numbered in the structure's order.", "The structure's stability wasn't tested in HSE06.", "The remaining notes are on the crystal's structure and ground state.", "The gap in r²SCAN is typically 20 to 30% too narrow, by our tests.", "r²SCAN can choose the wrong magnetic order, or give one to a crystal that really has none."], "caution": "The crystal's structure or ground state is in some doubt; see the notes after the results.", "structure": {"cell": {"a": 13.864, "b": 8.291, "c": 5.066}, "sites": [["Gd", "8d", 0.1255, 0.0082, 0.1617], ["Si", "4c", 0.18, 0.25, 0.6233], ["Si", "4c", 0.461, 0.25, 0.1236], ["O", "4c", 0.0796, 0.25, 0.442], ["O", "4c", 0.1546, 0.25, 0.9328], ["O", "4c", 0.4011, 0.25, 0.8503], ["O", "8d", 0.0471, 0.584, 0.7891], ["O", "8d", 0.2317, 0.0883, 0.5162]], "relaxed_in": "r²SCAN", "starting_structure": "a measured one from the Crystallography Open Database"}, "values": {"electronic_permittivity": 3.07, "refractive_index": 1.75, "principal_refractive_indices": [1.747, 1.748, 1.762], "birefringence": 0.015, "reflectance_below_the_gap": 0.075, "electronic_polarisability_Å3_per_formula_unit": 14.2, "electronic_permittivity_tensor": [[3.05, 0, 0], [0, 3.1, 0], [0, 0, 3.06]], "born_charges_e": [{"site": "Gd", "mean": 3.93, "tensor": [[3.99, 0.04, 0.15], [-0.1, 4.01, 0.17], [0.09, -0.04, 3.79]]}, {"site": "Si1", "mean": 3.23, "tensor": [[3.06, 0, -0.12], [0, 3.21, 0], [0.09, 0, 3.41]]}, {"site": "Si2", "mean": 3.2, "tensor": [[3.12, 0, 0.28], [0, 3.23, 0], [0.29, 0, 3.26]]}, {"site": "O1", "mean": -2.08, "tensor": [[-2.78, 0, -0.49], [0, -1.71, 0], [-0.58, 0, -1.76]]}, {"site": "O2", "mean": -2.04, "tensor": [[-1.25, 0, 0.38], [0, -2.36, 0], [0.43, 0, -2.52]]}, {"site": "O3", "mean": -2.05, "tensor": [[-1.5, 0, -0.66], [0, -2.44, 0], [-0.6, 0, -2.2]]}, {"site": "O4", "mean": -2.02, "tensor": [[-1.94, 0.16, -0.34], [0.02, -2.02, 0.67], [-0.2, 0.59, -2.11]]}, {"site": "O5", "mean": -2.04, "tensor": [[-2.38, 0.52, -0.41], [0.53, -1.96, -0.31], [-0.49, -0.25, -1.78]]}]}, "ground_state": {"method": "r²SCAN", "program": "dft", "energy_above_hull_meV_per_atom": 0, "magnetic_order": "antiferromagnetic", "kind_of_order_is_decided_in_this_method": false}, "notes_on_the_results": {"notes": ["The remaining notes are on the crystal's structure and ground state.", "The crystal's relaxation began in space group Pna2_1 with 44 atoms in the primitive cell, and ended within 0.03 Å of the higher symmetry of space group Pnma.", "The magnetic order is undecided, since the lowest states are too close to rank with confidence."]}, "run_times": {"this_property": ["HSE06 single point (44 atoms, 6 k-points, spin-polarised): 3.4 min on 16 vCPUs (AMD EPYC).", "HSE06 DFPT permittivity and Born charges with their ground state (44 atoms, 6 k-points, spin-polarised): 44 min on 16 vCPUs (AMD EPYC).", "Together these used 13 vCPU-hours."]}}